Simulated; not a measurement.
{"formula": "TiMoGe4", "space_group": "Cmmm", "property": "optical response and colour of a metal", "method": {"name": "r²SCAN", "program": "dft", "known_error": "In our tests on 21 metals, its reflectance near 633 nm missed the measured one by 4 percentage points in the median, but by 19 to 28 in copper, TiN and AuAl₂, and in an earlier test by 38 in VN."}, "notes": ["The spectrum is that of independent particles, without local fields or spin–orbit coupling. The free electrons' damping isn't calculated, but taken as 0.1 eV. The transitions between bands are smeared by 0.1 eV, and their lifetimes, which would smooth peaks and dips, are left out.", "A reflectance is a flat surface's at normal incidence, and the colour is that of its mirror reflection in daylight. They and ε are means over polarisations. The film is free-standing and has that mean ε, and the sunlight is AM1.5G. The sphere is far smaller than the wavelength, and a value for a range is a mean over photon energy.", "The lowest plasmon is taken as the first energy at which ε₁ rises through zero with an ε₂ under 2, or under 5 if that zero is sharp. The strongest peak of energy loss can lie far higher. Over 8 eV ε₁ often grazes zero, so the plasmon can be many eV wide, and another zero could have counted. Its energy hasn't been tested against measurement."], "values": {"unscreened_plasma_energy_of_free_electrons_eV": 4.72, "least_unscreened_plasma_energy_over_polarisations_eV": 4.2, "polarisation_of_plasmon_and_onset": "along a", "lowest_plasmon_eV": 19.17, "interband_onset_eV": null, "reflectance_percent": {"450 nm": 53, "550 nm": 54, "633 nm": 55, "650 nm": 55}, "permittivity_at_633_nm": {"ε1": 6.0, "ε2": 26}, "interband_ε2": {"0.5 eV": 30, "0.75 eV": 28, "1 eV": 30, "1.25 eV": 31, "1.5 eV": 32, "2 eV": 25, "3 eV": 23, "5 eV": 15}, "colour_CIELAB": {"L*": 78, "a*": 1, "b*": 1, "C*": 1}, "sunlight_absorbed_by_an_opaque_piece_percent": 43, "daylight_through_a_10_nm_film_percent": 18, "width_of_hyperbolic_range_eV": 0.0, "absorption_of_a_small_sphere_in_water_um2_per_um3": {"400 to 700 nm": 9.7, "700 to 1350 nm": 3.9}, "mean_interband_ε2_from_800_to_2500_nm": 30}, "structure": {"cell": {"a": 4.732, "b": 8.318, "c": 4.701}, "sites": [["Ti", "2a", 0, 0, 0], ["Mo", "2c", 0.5, 0, 0.5], ["Ge", "4i", 0, 0.3353, 0], ["Ge", "4j", 0, 0.1615, 0.5]], "relaxed_in": "r²SCAN", "starting_structure": "a calculated one from the Alexandria database"}, "ground_state": {"method": "r²SCAN", "program": "dft", "energy_above_hull_meV_per_atom": 123, "magnetic_order": "none"}, "notes_on_the_results": {"notes": ["The free electrons' plasma energy is 4.72 eV (5.2 along a, 4.2 along b and 4.7 along c). The plasmon is given for light polarised along a, where the crystal conducts best. That polarisation's ε₁ first rises through zero at 1.02 eV, but with an ε₂ of 28 that is too damped to count as a plasmon. The lowest zero that is sharp, or has little loss, is the plasmon at 19.17 eV.", "Up to 8 eV, the mean ε₂ of the transitions between bands has local peaks of 33 at 1.4 eV and 18 at 5.4 eV. For light polarised along a, the ε₂ of the transitions between bands is already over 1 at 0.3 eV, the lowest energy that is looked at, so no onset is given. A clear window, in which it stays under 1 just above the plasmon, is looked for only where the plasmon lies under 5 eV.", "At 633 nm, depending on the polarisation, it reflects 53% along a, 56% along b and 55% along c, a contrast of 3 points.", "The absorption of a small sphere of it in water has no strong, clear peak between 0.5 and 5 eV, but rises to 32 μm² per μm³ by 5 eV. The sphere's plasmon needs ε₁ near −3.5 and a small ε₂.", "From 3.67 eV to 5.64 eV, ε₁ is negative for one polarisation and positive for another, and that is the widest of several such stretches. But to count as hyperbolic it has to be larger in size than ε₂ in both, and no such range is 0.05 eV wide. Within that stretch it comes nearest at 5.36 eV, where ε is −3.2 + 16i along a, 5.6 + 19i along b and −5.9 + 19i along c."]}, "run_times": {"this_property": ["r²SCAN single point with independent-particle optics (6 atoms, 672 k-points, 336-point k-mesh for the optics, 81 bands, k·p interpolation between the k-points): 50 s on 4 vCPUs (Intel Xeon)."]}}